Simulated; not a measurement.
{"formula": "BaMn2P2", "space_group": "I4/mmm", "property": "sound speeds, the Debye temperature, and rough estimates of the thermal conductivity", "method": {"name": "Christoffel's equation for sound, starting from the crystal as relaxed in PBE+D3", "program": "dft", "run_in": "PBE+D3", "by_quantity": ["Debye temperature, longitudinal speed of sound, transverse speed of sound: PBE+D3, from the elastic constants"], "in_general": "The elastic constants, from strained cells in the ground state's own method, give the speeds and the Debye temperature. Cahill's model gives the conductivity of a glass, and Slack's formula a rough one for the crystal, with no scattering calculated and the anharmonicity guessed from Poisson's ratio. In our test on 51 measured crystals, with r²SCAN's elastic constants, Slack's was typically off by a factor of 2.6, either way. The ground state's own program gives the stresses. Our own scripts fit the elastic constants to them, and apply the published formulas."}, "structure": {"cell": {"a": 3.758, "c": 12.659}, "sites": [["Ba", "2a", 0, 0, 0], ["Mn", "4d", 0, 0.5, 0.25], ["P", "4e", 0, 0, 0.3493]], "relaxed_in": "PBE+D3", "starting_structure": "a measured one from the Crystallography Open Database"}, "values": {"longitudinal_sound_speed_of_a_polycrystal_in_km/s": 5.33, "shear_sound_speed_of_a_polycrystal_in_km/s": 3.02, "Debye_mean_of_the_sound_speeds_in_km/s": 3.31, "highest_sound_speed_in_any_direction_in_km/s": 5.95, "lowest_sound_speed_in_any_direction_in_km/s": 2.48, "acoustic_impedance_of_a_polycrystal_in_MRayl": 30.6, "Debye_temperature_from_the_elastic_constants_in_K": 377, "least_lattice_thermal_conductivity_at_300_K_by_Cahill's_model_in_W/(m_K)": 0.83, "lattice_thermal_conductivity_at_300_K_by_Slack's_formula_in_W/(m_K)": null}, "notes_on_the_results": {"notes": ["Sound, from the elastic constants by the DFT code's PBE+D3: in a polycrystal 5.33 km/s lengthwise and 3.02 in shear, from a bulk modulus of 93.3 GPa, a shear modulus of 52.2 GPa and a density of 5.74 g/cm³. Its acoustic impedance is 30.6 MRayl.", "The three waves' speeds in km/s are 5.14, 3.92 and 3.17 along a; 4.64, 3.17 and 3.17 along c. Over all directions they range from 2.48 to 5.95.", "Debye temperature: 377 K, from a mean speed of 3.31 km/s, which is over the single crystal's directions and weights the slowest waves most.", "Cahill's model gives 0.83 W/(m K) at 300 K for the conductivity that its lattice would have as a glass, which is roughly the least that it could have.", "In PBE+D3 it is a metal, whose electrons carry and scatter heat, so Slack's estimate is left out."]}, "run_times": {"this_calculation": ["PBE+D3 relaxation in a fixed cell for the elastic constants, 5 runs (5 atoms, 18×18×18 k-mesh, spin-polarised): from 17 s (1 step) to 3.1 min (5 steps) on 16 vCPUs (AMD EPYC), summing to 9.3 min."]}}